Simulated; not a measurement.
{"formula": "Sr2Pt3Ga4Sn", "space_group": "P-4m2", "property": "Mössbauer parameters", "of": {"nucleus": "119Sn"}, "method": {"name": "r²SCAN", "program": "dft", "known_error": "In our tests its isomer shifts missed 27 measured ones by 0.12 mm/s on average, and its splittings were typically a quarter off, and too large for tin(II)."}, "notes": ["The parameters are for atoms at rest. Velocities are for the γ ray of 23.87 keV. The splitting has the sign of eQVzz, for the excited level's tabulated quadrupole moment Q of −132 mb (Stone, IAEA, INDC(NDS)-0833, 2021).", "The isomer shift is against CaSnO₃ or SnO₂, from the density at the nucleus by a straight line that is fitted to the measured shifts of 27 sites. How well it ranks similar crystals hasn't been tested.", "Spin–orbit coupling is left out, which can move the gradients at and beside Pt and Sn. In our tests it moved some heavy elements' by next to nothing, and Bi's in Bi₂Se₃ by over half."], "structure": {"cell": {"a": 4.37, "c": 10.832}, "sites": [["Sr", "2g", 0, 0.5, 0.2581], ["Pt", "1a", 0, 0, 0], ["Pt", "2g", 0, 0.5, 0.6209], ["Ga", "1c", 0.5, 0.5, 0.5], ["Ga", "1d", 0, 0, 0.5], ["Ga", "2g", 0, 0.5, 0.8521], ["Sn", "1b", 0.5, 0.5, 0]], "relaxed_in": "r²SCAN", "starting_structure": "a calculated one from the Alexandria database"}, "values": {"sites": {"Sn": {"isomer_shift_mm_per_s": 1.91, "quadrupole_splitting_mm_per_s": 1.2, "Vzz_1e21_V_per_m2": -14.4, "asymmetry": 0, "Vzz_axis": "along c"}}}, "ground_state": {"method": "r²SCAN", "program": "dft", "energy_above_hull_meV_per_atom": 38, "magnetic_order": "none"}, "notes_on_the_results": {"notes": ["By Löwdin's projections, Sn's valence shell holds 1.19 s and 2.62 p electrons, of which the p orbital along the axis of Vzz holds 0.95 electrons, and the two across it 0.83 each on average. These counts move charge from anions to cations, so they compare only between sites with like neighbours, and to about 0.03 electron. In our tests an imbalance of under 0.2 electron followed the gradient poorly. In a few test crystals an s electron was worth about +3.6 mm/s of shift, and a p electron −0.4."]}, "run_times": {"this_property": ["r²SCAN single point with electric field gradients, 2 runs (10 atoms): 16 s (968 k-points) and 27 s (1,960 k-points) on 16 vCPUs (AMD EPYC).", "r²SCAN single point (10 atoms, 432 k-points): 63 s on 4 vCPUs (Intel Xeon).", "Together these used 16 vCPU-minutes."]}}